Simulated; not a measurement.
{"formula": "Au3InBi", "space_group": "P2_1/m", "property": "relaxed structure and formation energy", "method": {"name": "r²SCAN", "program": "dft", "known_error": "On compounds other than oxides and halides in our tests, it missed measured formation enthalpies by 0.06 eV per atom and volumes by 1.6% on average. Its competing phases and elements may have used any of our builds. Put on one zero, their energies agreed within 0.13 meV per atom in nine of ten, but about one magnetic run in fifty ended in another state."}, "notes": ["A learned potential took the relaxation's first steps, and DFT finished it. No distortion of lower symmetry was looked for, except any that an order of spins or orbitals brings, so the crystal may be unstable against one.", "The values with spin–orbit coupling rest on a further run, with no atom moved. All the others leave it out. In our tests on four compounds of Pb, formation energies lay 0.12 eV per atom below measured enthalpies on average without the coupling, and 0.03 below with it.", "The hull is built from a list of measured and predicted phases of these elements, in the same method. Most of those were relaxed by a learned potential and then loosely by DFT, which in a few left the potential's cell as it was.", "In our tests the cohesive energies of 22 transition metals missed by 0.4 eV per atom on average, and a compound carries its elements' errors in proportion.", "Without spin–orbit coupling, which lowers free atoms of Tl, Pb, Bi and Po, the cohesive energy is too high.", "The states at the Fermi level are averaged over about 0.1 eV.", "A label such as Au1 counts that element's sites, in the structure's order.", "The formation energy is relative to fcc Au, tetragonal In and rhombohedral Bi.", "Our list of phases has no other structure of this formula, so none was compared."], "caution": "Some of these results are doubtful; see the notes after them.", "values": {"formation_energy_eV_per_atom": -0.056, "energy_above_hull_meV_per_atom": 68, "cohesive_energy_eV_per_atom": 3.05, "band_gap_eV": 0.0, "states_at_fermi_level_per_eV_per_atom": 0.38, "unenhanced_sommerfeld_coefficient_mJ_per_K2_per_mol_of_atoms": 0.89, "density_g_per_cm3": 13.73, "volume_Å3_per_atom": 22.13, "magnetic_order": "none", "formation_energy_with_spin_orbit_eV_per_atom": -0.03, "band_gap_with_spin_orbit_eV": 0.0, "states_at_fermi_level_with_spin_orbit_per_eV_per_atom": 0.36, "dimensions_of_bonding": 3, "is_polar": false, "nearest_neighbours_Å": {"Au–In": 2.77, "Au–Bi": 2.92}, "neighbours": {"Au1": "2 In at 2.77 and 3.09 Å, 4 Au (2 at 2.91 and 2 at 2.93 Å) and 4 Bi (1 at 2.92, 1 at 3.08 and 2 at 3.66 Å)", "Au2": "2 In at 2.78 and 2.89 Å, 4 Au at 2.83 to 2.98 Å and 3 Bi (1 at 2.99, 1 at 3.13 and 1 at 3.21 Å)", "In": "6 Au at 2.77 to 3.09 Å and 2 Bi at 3.44 and 3.52 Å", "Bi": "10 Au (8 at 2.92 to 3.21 and 2 at 3.66 Å) and 2 In at 3.44 and 3.52 Å"}, "shortest_distances_of_other_pairs_Å": {"In–In": 3.88}, "lowest_mixture_of_other_formulas": [{"formula": "Au2InBi", "space_group": "Pmmn", "share_of_atoms": 0.8, "formation_energy_eV_per_atom": -0.155, "structure_is_by_analogy": true}, {"formula": "Au", "share_of_atoms": 0.2}], "energy_above_that_mixture_meV_per_atom": 68}, "structure": {"cell": {"a": 5.603, "b": 7.075, "c": 5.761, "beta": 104.3}, "sites": [["Au", "2e", 0.0104, 0.25, 0.2511], ["Au", "4f", 0.3224, 0.5503, 0.1443], ["In", "2e", 0.5789, 0.25, 0.4034], ["Bi", "2e", 0.1642, 0.25, 0.773]], "relaxed_in": "r²SCAN", "before_relaxation": {"source": "a calculated one from the Alexandria database", "space_group": "P2_1/m", "cell": {"a": 5.679, "b": 7.09, "c": 5.843, "beta": 104.76}, "sites": [["Au", "2e", 0.0143, 0.25, 0.2463], ["Au", "4f", 0.3239, 0.549, 0.1447], ["In", "2e", 0.5883, 0.25, 0.4052], ["Bi", "2e", 0.1671, 0.25, 0.7683]]}}, "notes_on_the_results": {"notes": ["In a separate calculation of its elastic constants at 0 K, a strain lowered the structure's energy, so it came out mechanically unstable. These values are for it undistorted.", "No lower state came from starting with parallel or opposed spins."]}, "run_times": {"relaxation_and_ground_state": ["The learned potential PET-MAD, first guess at the structure, which DFT may not use (10 atoms): 15 s on 4 vCPUs (AMD EPYC).", "r²SCAN single point, 4 runs (10 atoms): from 19 s (150 k-points, light settings) to 24 s (144 k-points, light settings) on 4 vCPUs (Intel Xeon), summing to 89 s.", "r²SCAN single point, 9 runs: from 6 s (10 atoms, 150 k-points, spin-polarised, light settings) to 36 s (20 atoms, 72 k-points, spin-polarised, light settings) on 16 vCPUs, summing to 3.2 min.", "r²SCAN relaxation, 2 runs (10 atoms): 12 s (192 k-points, 6 steps) and 16 s (392 k-points, 5 steps) on 16 vCPUs (AMD EPYC).", "r²SCAN single point with band energies (10 atoms, 192 k-points, bands at 309 k-points): 38 s on 16 vCPUs (Intel Xeon).", "r²SCAN single point with density of states (10 atoms, 90 k-points, 720-point k-mesh for the density of states): 23 s on 16 vCPUs (Intel Xeon).", "r²SCAN+SOC single point with density of states (10 atoms, 90 k-points, 720-point k-mesh for the density of states): 79 s on 16 vCPUs (Intel Xeon).", "Together these used 1.7 vCPU-hours."]}}